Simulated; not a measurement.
{"formula": "Gd3Sc5O12", "space_group": "Ia-3d", "property": "effective masses", "method": {"name": "r²SCAN without spin–orbit coupling or phonons, as the bare bands' conductivity masses, averaged over each edge's carriers at 300 K", "program": "The DFT code and BoltzTraP2 26.3.1", "known_error": "We have no test on magnets or on bands as narrow as its holes', whose masses depend strongly on the functional, and whose real carriers often hop as small polarons."}, "notes": ["The distance to the next band is the least at one k-point, among the states within 0.1 eV of the edge.", "The masses are averaged over magnetic domains.", "Spin–orbit coupling on its heavy atoms can change the masses markedly.", "The moments are held in their order, which a real crystal may have lost at 300 K. Another order, even of nearly the same energy, can halve or double a heavy mass.", "Coordinates of k are in the reciprocal axes of the conventional cell.", "The remaining notes are on the crystal's structure and ground state.", "The gap in r²SCAN is typically 20 to 30% too narrow, by our tests.", "r²SCAN can choose the wrong magnetic order, or give one to a crystal that really has none."], "caution": "The crystal's structure or ground state is in some doubt; see the notes after the results.", "structure": {"cell": {"a": 12.865}, "sites": [["Gd", "24c", 0.125, 0, 0.25], ["Sc", "16a", 0, 0, 0], ["Sc", "24d", 0.375, 0, 0.25], ["O", "96h", 0.0248, 0.059, 0.6516]], "relaxed_in": "r²SCAN", "starting_structure": "a calculated one from the Alexandria database"}, "values": {"electron_mass_mₑ": 1.1, "electron_density_of_states_mass_mₑ": 1.1, "effective_density_of_conduction_states_at_300_K_per_cm3": 2.8e+19, "conduction_bottom_at": "Γ", "distance_to_the_next_conduction_band_of_its_spin_eV": 0.3, "hole_mass_mₑ": 15, "hole_density_of_states_mass_mₑ": 13, "effective_density_of_valence_states_at_300_K_per_cm3": 1.2e+21, "valence_top_at": "near k = (0.43, 0, 0)", "distance_to_the_next_valence_band_of_its_spin_eV": 0.0}, "ground_state": {"method": "r²SCAN", "program": "dft", "energy_above_hull_meV_per_atom": 91, "magnetic_order": "antiferromagnetic", "kind_of_order_is_decided_in_this_method": false}, "notes_on_the_results": {"notes": ["The valence band comes within 0.02 eV of its top at a point near k = (0.42, 0, 0) too.", "The remaining notes are on the crystal's structure and ground state.", "The magnetic order is undecided, since the lowest states are too close to rank with confidence.", "The gap depends on the order: in r²SCAN and on the same k-points, another state, with a net moment of 7.0 μB per formula unit, has a gap that is 0.07 eV narrower."]}, "run_times": {"this_property": ["r²SCAN single point with band energies, 11 runs (80 atoms, 32 k-points, spin-polarised): from 1.8 min (bands at 1 k-point) to 13 min (bands at 104 k-points) on 16 vCPUs (AMD EPYC), summing to 1.7 h.", "BoltzTraP2, band interpolation and Boltzmann transport (80 atoms, 66 bands, 266 irreducible k-points): 9 s on 4 vCPUs (AMD EPYC).", "Together these used 28 vCPU-hours."]}}